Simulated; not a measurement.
{"property": "XPS core-level shifts at a defect", "host": "α-quartz SiO₂", "formula": "SiO2", "space_group": "P3_221", "defect": "an interstitial Na", "symbol": "Na_i(+1)", "charge": 1, "series": ["Core-level shifts of the host's atoms around an interstitial guest in α-quartz SiO₂"], "method": "Every value is calculated by DFT, and not measured, in the plane-wave PAW program VASP 6.6.1. The cell has 144 sites, on a lattice from r²SCAN in our DFT code, with one mean-value k-point, a cutoff of 410 eV, a finer grid for the density than usual and the PAW files Na_pv, O and Si_GW. The start is the lowest state of this charge in an earlier search of many sites, shapes and spins, in r²SCAN and HSE06. Its relaxation is in the meta-GGA r²SCAN, as a closed shell. That state's bonds, charges and core levels are used to choose at most three atoms, within 5.5 Å of the defect. On that structure, r²SCAN, the screened hybrid HSE06 and the GGA PBEsol give each one's binding energy as the difference of two total energies (ΔSCF), without and with a whole core hole. Its electron leaves the cell, the valence electrons relax, and the atoms and the other core electrons are held. The hole has no spin, and there is no spin–orbit coupling. Such an energy holds a constant of the PAW file, so only its shift is given, from a reference in the same supercell. Our own code aligns each cell with the perfect one by its far atoms' core levels, and takes out the potential of a charged defect's images, as Kumagai and Oba's point charges (Phys. Rev. B 89, 195205) in the crystal's calculated static permittivity. Bader charges are from critic2, with the smooth valence density summed in the whole density's basins, so they can differ from all-electron ones. The warm-ups start from neutral atoms' density, which in a charged cell draws a harmless warning from VASP's mixer (BRMIX).", "definitions": "A positive shift is to a higher binding energy. It's that between two peaks of one sample, with one Fermi level, in the limit of few defects. A defect that moves the Fermi level also moves all the peaks together, which isn't counted. A charged defect's own potential is counted, with no screening by free carriers or by a nearby defect of the other sign. The initial-state part is from the Kohn–Sham core level in the ground state, and the screening part is the rest, which is negative where the electrons screen the hole better than at the reference. The final state is the one that an SCF with a closed shell reached, and there are no satellites, widths or intensities. Few atoms lie beside a dilute defect, so a shift doesn't show that its peak could be seen. A small v is a vacancy.", "lab_check": "This method missed its lab check, whose mark was a mean miss of 25%. On 36 shifts of a host's atom with one or two known bonds changed, r²SCAN's mean miss was 0.63 eV, or 56% of the measured shifts' mean size (59% in HSE06 and 52% in PBEsol). Of the 34 that were measured at 0.3 eV or more, it gave 33 the right sign and 1 almost no shift, but it gave the smaller shift of Si–H in silicon the wrong sign. All are lines of O, C, Si, Ge or As, so no metal's line was checked, and none was measured at a lone defect in a bulk crystal. They are of the same bond at a surface, at an interface or in a film, where its strain, screening and charge differ. Our shift was too large in 13 of the 14 where our defect was charged (mostly O–H), and too small in 15 of the 22 where it was neutral. On 6 shifts between two forms of a guest, mostly in heavily doped or implanted samples, r²SCAN's mean miss was 2.55 eV (89%), with every sign right. Most of that miss is from two shifts in SiO₂ between forms of opposite charge, which it made about 2.5 times too large.", "known_error": "In our tests in r²SCAN, a cell about twice as large moved 35 shifts at 16 charged defects by a mean 0.02 eV (1.5% of their mean size) and at most 0.08, and 12 shifts at 6 neutral ones by a mean 0.04 eV (6%) and at most 0.15, at a deep defect in silicon. A cutoff of 600 eV with harder PAW files for the light elements moved 20 shifts by a mean 0.01 eV (0.7%). Like atoms' core levels in the perfect cells differ by up to 0.04 eV, and mostly by under 0.01, so a shift of under 0.1 eV means little. Searching 61 defects again, with three times the random moves, found a lower state at 7 of their 183 stable charges (4%).", "notes": ["Na's own line isn't given, as this defect is the reference for Na's other forms in this crystal.", "In our tests on a few gas molecules, the frozen core of this PAW file for Si made Si 2p shifts about 10% larger than all-electron ΔSCF's in PySCF with bonds to F or Cl, and about 20% with bonds to O."], "lines": [{"line": "O 1s", "atom": "O3", "which": "the O whose bonds the defect changes most, or one of several such, which is on or near a site of its own, 2.2 Å from the nearest part of the defect", "neighbours_in_r²SCAN": "2 Si at 1.63 to 1.64 Å and 1 Na at 2.17 Å", "Bader_charge_in_r²SCAN_e": -1.64, "against": "the line of O in the perfect crystal", "shift_eV": {"r²SCAN": 1.29, "HSE06": 1.3, "PBEsol": 1.28}, "agreement_between_methods": "The three methods agree on the sign. They span 0.02 eV, or 2% of their mean size.", "parts_in_r²SCAN_eV": {"initial_state": 1.31, "screening": -0.02}, "alignment_and_images_included_in_r²SCAN_eV": 0.77, "reference_sites_in_r²SCAN": [{"neighbours": "2 Si at 1.61 to 1.62 Å", "Bader_charge_e": -1.63}]}, {"line": "Si 2p", "atom": "Si10", "which": "of the Si at and around the defect, the one with the largest initial-state shift, which is on or near a site of its own, 2.9 Å from the nearest part of the defect", "neighbours_in_r²SCAN": "4 O at 1.59 to 1.64 Å", "Bader_charge_in_r²SCAN_e": 3.26, "against": "the line of Si in the perfect crystal", "shift_eV": {"r²SCAN": 1.11, "HSE06": 1.12, "PBEsol": 1.09}, "agreement_between_methods": "The three methods agree on the sign. They span 0.03 eV, or 3% of their mean size.", "parts_in_r²SCAN_eV": {"initial_state": 1.13, "screening": -0.02}, "alignment_and_images_included_in_r²SCAN_eV": 0.76, "reference_sites_in_r²SCAN": [{"neighbours": "4 O at 1.61 to 1.62 Å", "Bader_charge_e": 3.26}]}], "structure_in_r²SCAN": {"shape": "One Na lies between the sites, with 6 O at 2.17 to 2.47 Å and 2 Si at 2.80 to 2.81 Å.", "largest_force_eV_per_Å": 0.03, "triplet_above_the_closed_shell_at_this_structure_and_k_point_eV": 6.85, "nearest_and_most_shifted_atoms": {"columns": "atom, x, y and z (Å from the defect's middle), Bader charge (e), and initial-state shift (eV; O 1s and Si 2p) from its own site in the perfect crystal, or for one of the defect's own atoms from its reference", "rows": ["Na1 0.000 0.000 0.000 +0.87 –", "O2 -1.943 -0.932 0.273 -1.64 +1.31", "O3 1.772 1.218 -0.310 -1.64 +1.31", "O4 0.165 -1.874 1.465 -1.64 +1.27", "O5 1.532 -1.080 -1.503 -1.64 +1.27", "O6 0.328 1.653 1.777 -1.64 +1.29", "O7 -1.587 0.538 -1.814 -1.64 +1.28", "Si8 -1.319 -2.295 0.921 +3.25 +1.05", "Si9 2.639 -0.004 -0.963 +3.25 +1.05", "Si10 1.500 2.336 0.855 +3.26 +1.13", "Si11 -2.767 -0.134 -0.896 +3.26 +1.13", "Si12 -1.087 1.916 2.562 +3.26 +0.96", "Si13 -1.113 1.897 -2.599 +3.26 +0.95", "O14 -2.120 2.412 1.422 -1.63 +0.80", "O15 -1.027 3.039 -1.459 -1.63 +0.79", "O16 3.499 -0.655 0.220 -1.63 +0.86"]}, "primitive_cell_Å": ["4.9192 0.0000 0.0000", "-2.4596 4.2602 0.0000", "0.0000 0.0000 5.4160"], "supercell_matrix": [[-2, 1, 0], [-2, -3, 0], [2, 1, 2]], "nearest_image_Å": 13}, "run_times": ["r²SCAN relaxation in VASP, with core levels and a triplet's single point (145 atoms): 633 s on 16 vCPUs (AMD EPYC).", "r²SCAN relaxation of the perfect cell in VASP, with core levels (144 atoms): 308 s on 16 vCPUs (AMD EPYC).", "r²SCAN single point in VASP, and its Bader charges in critic2, 2 runs (144 to 145 atoms): 444 to 456 s each on 16 vCPUs (AMD EPYC).", "r²SCAN single points without a core hole and with each, in VASP, from a semilocal warm-up, 3 runs (144 to 145 atoms): 460 to 487 s each on 16 vCPUs (AMD EPYC).", "HSE06 single point without a core hole, in VASP, from a semilocal warm-up, 2 runs (144 to 145 atoms): 593 to 655 s each on 16 vCPUs (AMD EPYC, Intel Xeon).", "HSE06 single point with a core hole, in VASP, from a semilocal warm-up, 4 runs (144 to 145 atoms): 628 to 1,145 s each on 16 vCPUs (AMD EPYC).", "PBEsol single points without a core hole and with each, in VASP, from a semilocal warm-up, 3 runs (144 to 145 atoms): 142 to 277 s each on 16 vCPUs (AMD EPYC).", "PBEsol single point without a core hole, in VASP, from a semilocal warm-up (144 atoms): 79 s on 16 vCPUs (Intel Xeon)."]}